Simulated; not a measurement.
{"formula": "MnSnGeCl6", "space_group": "P-31c", "property": "refractive index and optical absorption", "method": {"name": "r²SCAN+U+rVV10 by independent particles, moved to HSE06's gap, without excitons, local fields, phonons or spin–orbit coupling", "program": "dft", "known_error": "We have no test on magnets, and in our tests on 54 other crystals with direct gaps over 1.2 eV, it missed the refractive index measured below the gap by 3% on average."}, "notes": ["In a magnet one shift for all transitions is crude, and those within an ion's own shell, which colour many such crystals, are missing.", "Spin–orbit coupling, which is left out, narrows the band gap by an estimated 0.17 eV, and may move the onsets by as much.", "The onsets share the error of HSE06's gap. We have no test on such magnets, and in our tests on 44 magnetic insulators of 3d metals HSE06 missed the measured gap by 0.7 eV on average.", "The remaining notes are on the crystal's structure and ground state.", "In our tests on five chlorides and bromides, the gap in r²SCAN with a U was up to 1.5 eV too narrow.", "With spin–orbit coupling a gap in r²SCAN+U+rVV10 is usually too narrow, so it needn't be nearer the real one than the gap without.", "r²SCAN+U+rVV10 can choose the wrong magnetic order, or give one to a crystal that really has none."], "values": {"refractive_index_at_long_wavelengths": 2.13, "electronic_permittivity": 4.54, "refractive_index_at_589_nm": 2.24, "refractive_index_at_589_nm_by_polarisation": {"across c": 2.24, "along c": 2.23}, "birefringence_at_long_wavelengths": 0.012, "birefringence_at_589_nm": 0.007, "abbe_number": 14, "onset_of_direct_absorption_at_1_per_μm_eV": 3.35, "onset_above_band_gap_eV": 0.07, "onset_of_direct_absorption_at_10_per_μm_eV": 3.86, "direct_absorption_at_589_nm_per_μm": 0, "efficiency_of_an_ideal_solar_cell_0.5_μm_thick_by_direct_absorption_percent": 2.0}, "structure": {"cell": {"a": 6.631, "c": 12.212}, "sites": [["Mn", "2c", "1/3", "2/3", 0.25], ["Sn", "2b", 0, 0, 0], ["Ge", "2d", "2/3", "1/3", 0.25], ["Cl", "12i", 0.0133, 0.3613, 0.1302]], "relaxed_in": "r²SCAN+U+rVV10 (U = 1.7 eV on Mn)", "starting_structure": "a calculated one from the Alexandria database"}, "ground_state": {"method": "r²SCAN+U+rVV10", "program": "dft", "energy_above_hull_meV_per_atom": 52, "magnetic_order": "antiferromagnetic"}, "notes_on_the_results": {"notes": ["Every transition is moved up by 0.52 eV, which makes the least direct gap 3.29 eV, as in HSE06. That is also its band gap.", "The transition across r²SCAN+U+rVV10's least direct gap, at Γ, is allowed: its Kane energy 2|p|²/m is 1.13 eV, as a mean over polarisations (1.7 across c and 0.00 along c). That is summed over the 2 transitions within about 0.03 eV of the lowest. Another strong transition lies only 0.09 eV higher, and isn't counted.", "The polarisations' onsets lie close together: their spread, from where one reaches 1 per μm to where all do, is 0.06 eV.", "Up to 10 eV, the mean ε₂, smoothed by 0.1 eV, has peaks of 6.0 at 4.6 eV and 6.7 at 6.4 eV."]}, "run_times": {"this_property": ["HSE06 single point with band energies (18 atoms, 32 k-points, bands at 3 k-points, spin-polarised): 3.0 min on 16 vCPUs (Intel Xeon).", "r²SCAN+U+rVV10 single point with independent-particle optics (18 atoms, 108 k-points, 179 bands, k·p interpolation between the k-points, spin-polarised): 2.1 min on 16 vCPUs (Intel Xeon).", "r²SCAN+U+rVV10 single point with independent-particle optics (18 atoms, 108 k-points, 1 k-point for the optics, 47 empty bands, spin-polarised): 90 s on 16 vCPUs (Intel Xeon).", "Together these used 1.8 vCPU-hours."]}}